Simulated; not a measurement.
{"material": "Ta(110) on HfN(001) (rock salt structure)", "family": "metal films on conducting carbides and nitrides", "design": {"metal": "Ta(110)", "substrate": "HfN(001)"}, "interface": "Ta(110) on HfN(001) (rock salt structure)", "metal_structure": "bcc", "model": "A clean film on a clean face, at 0 K. It is strained to a common cell with at least six of its atoms to a layer, and never to a smaller one or a multiple of that, even where the two lattices match, so it usually meets the face at many different sites. The work of adhesion is the work to part them, or twice the metal's surface energy if that is less. The contact angle follows from it by the Young–Dupré equation.", "method": "r²SCAN+rVV10 with PAW at 450 eV, in the DFT code. The learned potential PET-MAD searched for the face's reconstruction and the film's placing, and DFT relaxed the lowest that it found, with the ceramic's lower half held and the film's outer layers rigid. There is no dipole correction. Each material's crystal and surface energy, and an insulator's band edges, were calculated once beforehand, and aren't among this design's timed runs.", "check_against_measurements": {"summary": "The work of adhesion was compared with published wetting, mostly read at second hand (Samsonov 1980, Xiao 1996, Nicholas 1998, Frage 2002, and others). Nearly all is of liquid drops, whose works were divided by 0.78, the median ratio of the liquids' measured tensions to the calculated surface energies. Only six pairs on these crystals were scored, too few for a verdict. Changes between Ag, Cu, Co and Ni on TiN were 0.89 J/m² off, against 1.68 for predicting none. The one change of substrate was 2.7 J/m² off, against a single doubtful angle for Co on ZrN, so the least change is supported only for a change of metal. On TiN and TiC, Ag, Cu, Co and Sn came out 0.5 to 1.2 J/m² too high. Pairs that reacted in the laboratory or were disputed were left out, though some are allowed here, such as Co on TiC. The angle was not scored, and the height is unchecked. Those six are all on the rock salt structure. Two that were found later, Cu on Mo₂C and Ag on Ti₂SnC, were missed by 0.1 and 0.2 J/m². The second was calculated to wet fully, so its value is just twice silver's surface energy. The other structures are unchecked, as are films of Sb, Bi and compounds.", "properties": {"work of adhesion": {"bar": "missed, with an error in a change of 1.30 J/m² where at most 0.45 was allowed, on 4 independent changes where 8 were needed", "least_change_taken_as_resolved": "1.5 J/m²"}}}, "caution": "Some of these results are doubtful; see the notes after them.", "work_of_adhesion_J_per_m2": 3.31, "work_to_part_J_per_m2": 3.31, "work_to_part_before_sides_relax_J_per_m2": 5.26, "work_to_part_by_PET_MAD_J_per_m2": 2.2, "given_back_as_sides_relax_J_per_m2": {"film": 1.45, "ceramic": 0.51}, "contact_angle_degrees": 81, "metal_surface_energy_J_per_m2": 2.86, "ceramic_surface_energy_mean_of_both_faces_J_per_m2": 2.04, "first_layer_above_highest_ceramic_atom_angstrom": 2.23, "first_layer_to_nearest_ceramic_atom": {"Ta–N": {"least_angstrom": 2.25, "mean_angstrom": 2.74, "film_atoms": 12, "film_atoms_near_the_least": 7, "near_means_within_angstrom": 0.35}, "Ta–Hf": {"least_angstrom": 2.84, "mean_angstrom": 2.92, "film_atoms": 12, "film_atoms_near_the_least": 12, "near_means_within_angstrom": 0.35}}, "in_the_top_angstrom_of_a_cell_of_the_bare_face": "1 N and 1 Hf", "area_angstrom2": 91.7, "film_principal_strains": [0.0048, -0.0092], "angle_as_laid_between_film_shortest_in_plane_bond_and_face_shortest_repeat_degrees": 21.8, "k_mesh": [4, 2, 1], "structure_relaxed_by_PET_MAD": {"cell_angstrom": [[3.193, 6.385, 0.0], [-12.77, 3.193, 0.0], [0.0, 0.0, 27.644]], "elements": ["N", "N", "N", "N", "N", "N", "N", "N", "N", "Hf", "Hf", "Hf", "Hf", "Hf", "Hf", "Hf", "Hf", "Hf", "N", "N", "N", "N", "N", "N", "N", "N", "N", "Hf", "Hf", "Hf", "Hf", "Hf", "Hf", "Hf", "Hf", "Hf", "N", "N", "N", "N", "N", "N", "N", "N", "N", "Hf", "Hf", "Hf", "Hf", "Hf", "Hf", "Hf", "Hf", "Hf", "N", "N", "N", "N", "N", "N", "N", "N", "N", "Hf", "Hf", "Hf", "Hf", "Hf", "Hf", "Hf", "Hf", "Hf", "Ta", "Ta", "Ta", "Ta", "Ta", "Ta", "Ta", "Ta", "Ta", "Ta", "Ta", "Ta", "Ta", "Ta", "Ta", "Ta", "Ta", "Ta", "Ta", "Ta", "Ta", "Ta", "Ta", "Ta", "Ta", "Ta", "Ta", "Ta", "Ta", "Ta", "Ta", "Ta", "Ta", "Ta", "Ta", "Ta", "Ta", "Ta", "Ta", "Ta", "Ta", "Ta", "Ta", "Ta", "Ta", "Ta", "Ta", "Ta"], "positions_angstrom": [[-7.982, 4.788, 5.5], [-7.982, 7.981, 5.5], [-4.789, 4.788, 5.5], [-4.789, 7.981, 5.5], [-1.596, 4.788, 5.5], [-4.789, 1.596, 5.5], [-11.174, 4.788, 5.5], [1.596, 4.788, 5.5], [-1.596, 1.596, 5.5], [-9.578, 3.192, 5.663], [-9.578, 6.385, 5.663], [-6.385, 3.192, 5.663], [-6.385, 6.385, 5.663], [-3.192, 3.192, 5.663], [-3.192, 6.385, 5.663], [-9.578, 9.578, 5.663], [0.0, 3.192, 5.663], [0.0, 6.385, 5.663], [-9.578, 3.193, 7.816], [-9.578, 6.385, 7.816], [-6.385, 3.193, 7.816], [-6.385, 6.385, 7.816], [-3.193, 3.193, 7.816], [-3.193, 6.385, 7.816], [0.0, 0.0, 7.816], [0.0, 3.193, 7.816], [0.0, 6.385, 7.816], [-7.982, 4.789, 7.816], [-7.982, 7.982, 7.816], [-4.789, 4.789, 7.816], [-4.789, 7.982, 7.816], [-1.596, 4.789, 7.816], [-4.789, 1.596, 7.816], [-11.174, 4.789, 7.816], [1.596, 4.789, 7.816], [-1.596, 1.596, 7.816], [-7.988, 4.782, 10.179], [-7.983, 7.981, 10.211], [-4.8, 4.789, 10.157], [-4.791, 7.984, 10.152], [-1.594, 4.792, 10.124], [-4.79, 1.599, 10.126], [-11.17, 4.793, 10.16], [1.608, 4.793, 10.174], [-1.583, 1.604, 10.139], [-9.586, 3.184, 10.108], [-9.579, 6.397, 10.115], [-6.387, 3.196, 10.079], [-6.401, 6.384, 10.08], [-3.207, 3.204, 10.033], [-3.199, 6.379, 10.041], [0.02, -0.008, 10.103], [-0.002, 3.202, 10.074], [0.016, 6.386, 10.028], [-9.556, 3.174, 12.412], [-9.619, 6.4, 12.424], [-6.337, 3.147, 12.372], [-6.374, 6.373, 12.26], [-3.207, 3.21, 12.177], [-3.173, 6.377, 12.182], [3.206, 6.404, 12.415], [-0.076, 3.238, 12.327], [0.001, 6.4, 12.153], [-7.972, 4.775, 12.491], [-7.934, 7.936, 12.671], [-4.821, 4.825, 12.555], [-4.713, 7.939, 12.442], [-1.665, 4.807, 12.415], [-4.708, 1.598, 12.415], [-11.21, 4.816, 12.437], [1.532, 4.834, 12.508], [-1.629, 1.602, 12.426], [1.129, 5.375, 15.316], [2.67, 9.696, 14.732], [0.208, 8.047, 15.128], [-2.053, 6.291, 15.041], [-0.714, 10.713, 15.242], [-3.008, 9.107, 14.775], [-5.04, 7.097, 15.256], [-3.963, 11.596, 15.278], [-6.182, 9.713, 14.716], [-8.058, 7.84, 15.506], [-6.868, 12.556, 14.723], [3.347, 6.865, 14.715], [2.895, 5.02, 17.5], [4.023, 9.499, 17.332], [1.894, 7.646, 17.371], [-0.294, 5.824, 17.485], [0.868, 10.285, 17.393], [-1.31, 8.502, 17.403], [-3.398, 6.625, 17.446], [-2.355, 11.134, 17.476], [-4.496, 9.325, 17.368], [-6.556, 7.408, 17.591], [-5.627, 11.938, 17.435], [-7.716, 10.07, 17.379], [1.352, 5.415, 19.814], [2.416, 9.938, 19.814], [0.288, 8.076, 19.814], [-1.84, 6.213, 19.814], [-0.776, 10.736, 19.814], [-2.905, 8.874, 19.814], [-5.033, 7.012, 19.814], [-3.969, 11.534, 19.814], [-6.097, 9.672, 19.814], [-8.226, 7.81, 19.814], [-7.162, 12.333, 19.814], [3.481, 7.278, 19.814], [2.948, 5.016, 22.144], [4.013, 9.539, 22.144], [1.884, 7.677, 22.144], [-0.244, 5.814, 22.144], [0.82, 10.337, 22.144], [-1.308, 8.475, 22.144], [-3.437, 6.612, 22.144], [-2.373, 11.135, 22.144], [-4.501, 9.273, 22.144], [-6.629, 7.411, 22.144], [-5.565, 11.934, 22.144], [-7.694, 10.071, 22.144]]}, "structure_relaxed_by_DFT": {"cell_angstrom": [[3.193, 6.385, 0.0], [-12.77, 3.193, 0.0], [0.0, 0.0, 27.644]], "elements": ["N", "N", "N", "N", "N", "N", "N", "N", "N", "Hf", "Hf", "Hf", "Hf", "Hf", "Hf", "Hf", "Hf", "Hf", "N", "N", "N", "N", "N", "N", "N", "N", "N", "Hf", "Hf", "Hf", "Hf", "Hf", "Hf", "Hf", "Hf", "Hf", "N", "N", "N", "N", "N", "N", "N", "N", "N", "Hf", "Hf", "Hf", "Hf", "Hf", "Hf", "Hf", "Hf", "Hf", "N", "N", "N", "N", "N", "N", "N", "N", "N", "Hf", "Hf", "Hf", "Hf", "Hf", "Hf", "Hf", "Hf", "Hf", "Ta", "Ta", "Ta", "Ta", "Ta", "Ta", "Ta", "Ta", "Ta", "Ta", "Ta", "Ta", "Ta", "Ta", "Ta", "Ta", "Ta", "Ta", "Ta", "Ta", "Ta", "Ta", "Ta", "Ta", "Ta", "Ta", "Ta", "Ta", "Ta", "Ta", "Ta", "Ta", "Ta", "Ta", "Ta", "Ta", "Ta", "Ta", "Ta", "Ta", "Ta", "Ta", "Ta", "Ta", "Ta", "Ta", "Ta", "Ta"], "positions_angstrom": [[-7.982, 4.788, 5.5], [-7.982, 7.981, 5.5], [-4.789, 4.788, 5.5], [-4.789, 7.981, 5.5], [-1.596, 4.788, 5.5], [-4.789, 1.596, 5.5], [-11.174, 4.788, 5.5], [1.596, 4.788, 5.5], [-1.596, 1.596, 5.5], [-9.578, 3.192, 5.663], [-9.578, 6.385, 5.663], [-6.385, 3.192, 5.663], [-6.385, 6.385, 5.663], [-3.192, 3.192, 5.663], [-3.192, 6.385, 5.663], [-9.578, 9.578, 5.663], [0.0, 3.192, 5.663], [0.0, 6.385, 5.663], [-9.578, 3.193, 7.816], [-9.578, 6.385, 7.816], [-6.385, 3.193, 7.816], [-6.385, 6.385, 7.816], [-3.193, 3.193, 7.816], [-3.193, 6.385, 7.816], [0.0, 0.0, 7.816], [0.0, 3.193, 7.816], [0.0, 6.385, 7.816], [-7.982, 4.789, 7.816], [-7.982, 7.982, 7.816], [-4.789, 4.789, 7.816], [-4.789, 7.982, 7.816], [-1.596, 4.789, 7.816], [-4.789, 1.596, 7.816], [-11.174, 4.789, 7.816], [1.596, 4.789, 7.816], [-1.596, 1.596, 7.816], [-7.978, 4.787, 10.13], [-7.97, 7.987, 10.172], [-4.799, 4.785, 10.172], [-4.789, 7.989, 10.14], [-1.607, 4.789, 10.123], [-4.799, 1.593, 10.117], [-11.163, 4.8, 10.103], [1.602, 4.794, 10.098], [-1.6, 1.599, 10.094], [-9.582, 3.19, 10.099], [-9.564, 6.4, 10.084], [-6.378, 3.197, 10.102], [-6.382, 6.386, 10.074], [-3.215, 3.202, 10.083], [-3.207, 6.375, 10.065], [0.026, 0.002, 10.078], [-0.009, 3.199, 10.069], [-0.004, 6.383, 10.066], [-9.571, 3.232, 12.322], [-9.606, 6.43, 12.297], [-6.377, 3.162, 12.326], [-6.392, 6.389, 12.239], [-3.218, 3.172, 12.288], [-3.176, 6.363, 12.242], [3.214, 6.405, 12.258], [-0.038, 3.232, 12.224], [0.031, 6.352, 12.233], [-7.984, 4.815, 12.411], [-7.941, 7.97, 12.592], [-4.814, 4.822, 12.598], [-4.772, 7.962, 12.429], [-1.642, 4.782, 12.426], [-4.766, 1.552, 12.404], [-11.201, 4.82, 12.381], [1.613, 4.817, 12.341], [-1.601, 1.61, 12.345], [0.267, 6.214, 14.492], [3.039, 9.654, 14.47], [0.073, 9.099, 14.573], [-2.4, 6.486, 14.86], [-1.314, 11.165, 15.421], [-3.201, 9.318, 14.645], [-5.284, 7.423, 15.176], [-4.17, 11.864, 15.137], [-6.32, 9.931, 14.634], [-8.176, 8.104, 15.454], [-6.922, 12.807, 14.586], [3.133, 6.803, 14.505], [2.594, 5.488, 17.236], [3.803, 10.01, 17.227], [1.7, 8.134, 17.101], [-0.449, 6.296, 17.264], [0.75, 10.745, 17.22], [-1.445, 8.891, 17.234], [-3.59, 7.047, 17.323], [-2.66, 11.552, 17.488], [-4.731, 9.705, 17.256], [-6.772, 7.861, 17.482], [-5.858, 12.351, 17.316], [-8.04, 10.54, 17.152], [1.14, 5.865, 19.611], [2.204, 10.388, 19.611], [0.075, 8.526, 19.611], [-2.053, 6.664, 19.611], [-0.989, 11.186, 19.611], [-3.117, 9.324, 19.611], [-5.246, 7.462, 19.611], [-4.182, 11.985, 19.611], [-6.31, 10.122, 19.611], [-8.438, 8.26, 19.611], [-7.374, 12.783, 19.611], [3.268, 7.728, 19.611], [2.736, 5.466, 21.942], [3.8, 9.989, 21.942], [1.672, 8.127, 21.942], [-0.457, 6.264, 21.942], [0.607, 10.787, 21.942], [-1.521, 8.925, 21.942], [-3.649, 7.063, 21.942], [-2.585, 11.586, 21.942], [-4.714, 9.723, 21.942], [-6.842, 7.861, 21.942], [-5.778, 12.384, 21.942], [-7.906, 10.521, 21.942]]}, "notes_on_the_results": {"warnings": ["The first layer's atoms have moved sideways against one another by 0.6 Å in rms, so that layer has turned or rearranged under the rest of the film, and the results are for that structure. In PET-MAD this placing takes 2.20 J/m² to part, against a median of 2.19 for all 16.", "The ceramic's top, from which the height is taken, is at its highest Hf, and 0.21 Å above the bare face's. Of the atoms in its outer 1 Å, 8 of 9 Hf have risen by 0.10 to 0.36 Å and 5 of 9 N have sunk by 0.13 to 0.16 Å. The rest have kept their heights within 0.1 Å."]}, "run_times": ["search of a film's placings with PET-MAD (120 atoms): 65 s on 16 vCPUs (Intel Xeon).", "r²SCAN+rVV10 relaxation of a slab, 5 runs (48 to 120 atoms): 46 to 2,802 s each on 16 vCPUs (AMD EPYC, Intel Xeon)."]}